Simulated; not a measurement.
{"formula": "MgHg3Te4", "space_group": "P-43m", "property": "surface energy and band edges", "of": {"face": "(1 1 0)", "terminations": ["Hg2Te2, with MgHgTe2 at 2.30 Å beneath it as cut", "MgHgTe2, with Hg2Te2 at 2.30 Å beneath it as cut"]}, "method": {"name": "r²SCAN+rVV10 on a slab, with HSE06 for the band edges that are marked so", "program": "dft", "known_error": "In our tests on ten faces, ionisation energies were on average 0.4 eV off in HSE06 and 0.8 in r²SCAN, and up to 1.1 and 1.7 too low (MgO), and seven faces' affinities 0.3 and 0.4 eV off on average, and up to 0.9 and 1.2; the surface energy is untested."}, "notes": ["The cut breaks 5.0 Hg–Te (2.83 Å) and 1.7 Mg–Te (2.79 Å) bonds per nm², for the two new faces together.", "The slab's two sides differ, so its energy and stress are their means, and any pair of numbers is in the order of the terminations.", "The slab is bare and stoichiometric. A learned potential (PET-OMat) chose its cut and starting positions, from which r²SCAN+rVV10 relaxed it, with its middle held. A reconstruction may have been missed.", "The remaining notes are on the crystal's structure and ground state.", "The ground state's two gaps alone don't show whether spin–orbit coupling has inverted the bands.", "With spin–orbit coupling a gap in r²SCAN+rVV10 is usually too narrow, unless the bands are inverted, so it needn't be nearer the real one than the gap without."], "caution": "Some of these results are doubtful; see the notes after them.", "structure": {"cell": {"a": 6.504}, "sites": [["Mg", "1a", 0, 0, 0], ["Hg", "3c", 0, 0.5, 0.5], ["Te", "4e", 0.2473, 0.2473, 0.2473]], "relaxed_in": "r²SCAN+rVV10", "starting_structure": "a calculated one, made by putting other elements into a structure from the Materials Project or the Crystallography Open Database and relaxing it with the learned potential PET-OMat", "slab": {"atoms": 40, "thickness_A": 23.0, "surface_cell": {"a": 6.5, "b": 9.2, "gamma": 90.0}}}, "values": {"mean_surface_energy_J_per_m2": 0.3, "ionisation_energy_eV": [5.36, 5.26], "electron_affinity_eV": [4.99, 4.88], "ionisation_energy_hse06_eV": [5.58, 5.47], "electron_affinity_hse06_eV": [4.81, 4.71], "mean_tensile_surface_stress_averaged_over_directions_N_per_m": 0.3, "outer_atoms_move_out_from_slab_middle_A": [{"Te": 0.23, "Hg": -0.63}, {"Mg": -0.6, "Te": 0.26, "Hg": -0.6}]}, "ground_state": {"method": "r²SCAN+rVV10", "program": "dft", "energy_above_hull_meV_per_atom": 13, "magnetic_order": "none"}, "notes_on_the_results": {"notes": ["The values leave out spin–orbit coupling, which takes the crystal's gap from 0.37 to 0.13 eV, and can move both band edges. If it inverts the bands, the real face may have states that cross the gap.", "The remaining notes are on the crystal's structure and ground state.", "In r²SCAN+rVV10, a gap as narrow as this crystal's is often half the real one, or less."]}, "run_times": {"this_property": ["The learned potential PET-OMat, first guess at the structure, which DFT may not use (8 atoms): 13 s on 4 vCPUs (Intel Xeon).", "The learned potential PET-OMat, screening and relaxations of candidate slabs, 3 runs (at most 128 atoms): from 45 s (1 face) to 3.5 min (9 faces) on 16 vCPUs, summing to 5.4 min.", "r²SCAN+rVV10 relaxation in a fixed cell, 8 runs (cell with vacuum): from 19 s (16 atoms, 16 k-points, 6 steps) to 2.8 min (40 atoms, 12 k-points, 7 steps) on 16 vCPUs, summing to 13 min.", "r²SCAN+rVV10 single point, 6 runs: from 15 s (8 atoms, 150 k-points) to 58 s (24 atoms, 6 k-points, cell with vacuum) on 4 vCPUs, summing to 3.5 min.", "r²SCAN+rVV10 single point, 11 runs (cell with vacuum): from 17 s (24 atoms, 25 k-points) to 84 s (48 atoms, 10 k-points) on 16 vCPUs (AMD EPYC), summing to 9.8 min.", "r²SCAN+rVV10 single point with band energies, 4 runs (cell with vacuum): from 76 s (24 atoms, 25 k-points, bands at 11 k-points) to 3.3 min (48 atoms, 10 k-points, bands at 17 k-points) on 16 vCPUs, summing to 9.2 min.", "r²SCAN+rVV10 single point with band energies, 2 runs (8 atoms, bands at 1 k-point): 11 s (54 k-points) and 11 s (5×5×5 k-mesh) on 4 vCPUs (AMD EPYC).", "HSE06 single point with band energies (8 atoms, 54 k-points, bands at 1 k-point): 37 s on 16 vCPUs (AMD EPYC).", "HSE06 single point, 3 runs (cell with vacuum): from 4.7 min (16 atoms, 9 k-points) to 60 min (32 atoms, 6 k-points) on 16 vCPUs (AMD EPYC), summing to 73 min.", "Together these used 30 vCPU-hours.", "These runs were for 4 cuts of its faces together."]}}